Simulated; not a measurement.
{"fragment": "Ti(cyclo[CCHCHCHCH])Cl3", "formula": "TiC5H4Cl3", "face": "TiN(100)", "about": "Part of a network of reactions for the thermal atomic layer deposition of TiN on itself. The slab was cut from the crystal at rev-vdW-DF2's lattice (a = 4.230 Å), and is 6.4 Å thick, with its lowest 50% of atoms held and N and Ti outermost. In rev-vdW-DF2 it had the lowest surface energy of 6 endings with the film's own formula, of 6 low-index faces that aren't polar, each in its smallest cell. In rev-vdW-DF2's tests of this slab with Cl, CO and an adatom, a finer k-mesh than the energies' moved an energy of adsorption by up to 0.03 eV (1.4%), a wider cell (where the site was the same) by 0.010 eV (0.5%), and more held layers by 0.12 eV (6.2%), where the percentages are of those energies' mean size. Its low work function can bring the program's warning of density in the vacuum, but 7.5 Å more vacuum moved the energies of NH₃, NH₂ and Br by under 0.001 eV (0.1% of their binding). Vibrations are taken on a rigid slab, so by the reduced mass the stretch of a bond to one of its N, other than H's, can be a quarter or more too low.", "method": "Plane-wave PAW DFT. rev-vdW-DF2 made the structures and vibrations, from starts that learned potentials proposed, and r²SCAN+rVV10, optB88-vdW and RPBE are single points on those structures. optB88-vdW is close kin to rev-vdW-DF2, so their agreement shows little, and RPBE has no dispersion, so it binds large fragments too weakly. A star marks what is adsorbed. Each fragment is alone in its cell on a clean face, where a film that grows is crowded and rough. Energies are electronic, with no zero-point energy unless they say so. The slab is Ti48N48, with its lowest 48 atoms held, in a cell of 1.07 nm² by 25 Å, with a dipole correction. Its k-mesh is 2×2 shifted for structures and 3×3 for energies, which are extrapolated from a Gaussian smearing of 0.2 eV. Each energy had a search for lower electronic states. rev-vdW-DF2's also tested for a magnet, and the other methods have spin only where it found one. Free molecules and solids were relaxed in rev-vdW-DF2 too, in cells and meshes of their own, and each method has one cutoff for them and the slab. Atoms count as bonded within 1.22 times the sum of their covalent radii plus 0.1 Å, and hollows of different stacking aren't told apart. Wavenumbers are with the slab held still, so by the reduced mass the stretch of a bond to one of its atoms is too low, by up to about half where that atom is much the lighter.", "search": "The learned potential PET-MAD relaxed 112 starts, which were made by docking it at random sites. It then tried 96 changes to the lowest. Another learned potential relaxed 144 more starts. DFT relaxed 3 of the proposed structures.", "known_errors": ["Against 9 binding energies of H, O and small molecules on Ru, Rh and Ir, derived from measurements, the mean absolute error was 0.33 eV (29% of the mean size) in rev-vdW-DF2, 0.49 (43%) in r²SCAN+rVV10, 0.33 (29%) in optB88-vdW and 0.29 (25%) in RPBE. In rev-vdW-DF2, all of them were too strong. RPBE's error is mostly that of NH₃ and two alkanes, which it binds too weakly or not at all. In rev-vdW-DF2, 7 differences between them of over 0.2 eV (0.61 on average) were 25% off, and 100% had the right sign. So rev-vdW-DF2 missed our pass mark (0.2 eV and 25%, with differences under 50% off and 85% right in sign). Trends between faces are barely tested. No measured case had a halogen, a precursor or a large ligand, or was on Mo or a compound.", "In all 26 whole reactions that were checked against tabulated enthalpies (of metal halides, carbonyls and RuO₄), all four methods put the way from the gaseous precursor to the film too far uphill, by a mean 1.6 to 1.9 eV a molecule (47% to 57% of the mean size). Their spread doesn't show this error, and how it's shared among the steps is unknown.", "A random 75 early fragments were searched again, about three times as hard and from another seed. In rev-vdW-DF2 that found a state over 0.1 eV lower (3% of a mean formation energy) in 6 of them, by at most 0.8 eV. The larger ones among them had had about 50 to 65 starts on PET-MAD, where later ones have 112."], "first_starts_that_became_something_else_on_PET-MAD": {"Ti(cyclo[CCHCHCHCH])Cl2* + Cl*": 3}, "formation_energy_eV": {"reaction": "Ti(solid) + 5 CH4(g) + 3 HCl(g) → Ti(cyclo[CCHCHCHCH])Cl3* + 9.5 H2(g)", "rev-vdW-DF2": -1.46, "r²SCAN+rVV10": -1.54, "optB88-vdW": -1.95, "RPBE": 1.68, "range": "3.63 eV, 219% of their mean size (0.49 eV without RPBE)", "signs": "differ, but only by RPBE's"}, "in_rev-vdW-DF2": {"bonded": "Ti to 1 N and 4 Ti; C to 1 Ti; Cl to 1 Ti (×3)", "bonds_to_the_slab_Å": {"Ti1–N(s)": [1.97], "Ti1–Ti(s)": [2.85, 3.02, 3.02, 3.15], "C2–Ti(s)": [2.26], "Cl11–Ti(s)": [2.52], "Cl12–Ti(s)": [2.52], "Cl13–Ti(s)": [2.5]}, "own_bonds_Å": {"Ti1–C2": 2.18, "C2–C3": 1.46, "C3–C5": 1.41, "C5–C7": 1.42, "C2–C9": 1.46, "C7–C9": 1.41, "Ti1–Cl11": 2.37, "Ti1–Cl12": 2.37, "Ti1–Cl13": 2.49}, "bader_charge_e": -1.22, "bader_charges_e": {"Ti1": 1.73, "C2": -0.6, "C3": -0.14, "C5": -0.1, "C7": -0.1, "C9": -0.14, "Cl11": -0.65, "Cl12": -0.65, "Cl13": -0.68}, "work_function_eV": {"clean": 3.17, "with_it": 4.49}, "d_band_centre_of_the_bonded_atoms_when_clean_eV": 0.79, "largest_move_of_a_slab_atom_Å": 0.18, "wavenumbers_cm-1": "74 85 86 125 140 161 163 166 183 187 189 227 229 249 279 297 348 362 582 626 729 736 815 817 832 855 988 1027 1038 1094 1100 1243 1313 1381 1402 3082 3086 3100 3113", "poses_and_their_eV_above_it_on_the_structures_mesh": [["Ti to 1 N and 4 Ti; C to 1 Ti; Cl to 1 Ti (×3)", 0.0], ["Ti to 1 N and 4 Ti; C to 1 Ti; Cl to 1 Ti (×3)", 0.59]], "structure_Å": "Ti1 0.00 0.00 2.04; C2 0.43 -2.13 2.21; C3 1.72 -2.77 2.42; H4 2.67 -2.23 2.48; C5 1.56 -4.13 2.74; H6 2.35 -4.83 3.01; C7 0.16 -4.41 2.74; H8 -0.30 -5.36 3.03; C9 -0.52 -3.22 2.42; H10 -1.60 -3.09 2.49; Cl11 -2.30 -0.37 2.49; Cl12 2.26 0.54 2.49; Cl13 -0.48 2.40 2.51; Ti(s) -2.19 -0.20 -0.03; Ti(s) -0.48 2.37 0.01; Ti(s) 2.10 0.66 -0.03; Ti(s) 0.38 -1.91 -0.04; N(s) -0.04 0.21 0.09"}, "run_times": ["a search for a fragment's poses with the learned potential PET-MAD (109 atoms): 853 s on 16 vCPUs (AMD EPYC).", "relaxations with a learned potential, and not DFT (109 atoms): 23 s on one shared H100.", "rev-vdW-DF2 relaxation of a slab, 4 runs (96 to 109 atoms): 72 to 301 s each on 16 vCPUs (AMD EPYC, Intel Xeon).", "rev-vdW-DF2 single point on a slab, with a search for lower electronic states, 3 runs (96 to 109 atoms): 53 to 1,087 s each on 16 vCPUs (AMD EPYC, Intel Xeon).", "r²SCAN+rVV10 single point on a slab, with a search for lower electronic states, 2 runs (96 to 109 atoms): 141 to 248 s each on 16 vCPUs (AMD EPYC, Intel Xeon).", "optB88-vdW single point on a slab, with a search for lower electronic states, 2 runs (96 to 109 atoms): 53 to 61 s each on 16 vCPUs (AMD EPYC).", "RPBE single point on a slab, with a search for lower electronic states, 2 runs (96 to 109 atoms): 125 to 180 s each on 16 vCPUs (Intel Xeon).", "rev-vdW-DF2 force constants of an adsorbate by finite differences in the DFT code, 3 runs (109 atoms): 467 to 1,649 s each on 16 vCPUs (AMD EPYC, Intel Xeon)."]}